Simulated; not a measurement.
{"formula": "Co2O(PO4)", "space_group": "C2/c", "property": "band gap and magnetic moments under pressure", "method": {"name": "r²SCAN+U (U = 2.3 eV on Co), from cells of slightly less and more volume with the shape and atoms relaxed, at 0 K", "program": "dft", "known_error": "In our tests of r²SCAN on nine mostly stiff crystals without moments, the gap's dE/d ln V was on average 1.0 eV from the measured one and its dE/dP 7 meV per GPa, though a soft crystal's error per GPa can be many times that, and those tests say nothing of a magnet's slopes."}, "notes": ["The remaining notes are on the crystal's structure and ground state.", "In our tests on oxides, the gap in r²SCAN with a U missed measured ones by 0.5 eV on average, and was about as often too wide as too narrow.", "r²SCAN+U can choose the wrong magnetic order, or give one to a crystal that really has none."], "caution": "Some of these results are doubtful; see the notes after them.", "structure": {"cell": {"a": 7.55, "b": 7.575, "c": 6.999, "beta": 120.05}, "sites": [["Co", "4a", 0, 0, 0], ["Co", "4c", 0.25, 0.25, 0], ["P", "4e", 0, 0.381, 0.25], ["O", "4e", 0, 0.9049, 0.25], ["O", "8f", 0.0322, 0.2614, 0.0927], ["O", "8f", 0.1878, 0.4978, 0.8664]], "relaxed_in": "r²SCAN+U (U = 2.3 eV on Co)", "starting_structure": "a calculated one from the Materials Project"}, "values": {"gap_slope_with_pressure_meV_per_GPa": -5.0, "gap_slope_with_log_volume_eV": 0.76, "least_direct_gap_slope_with_log_volume_eV": 0.76, "log_moment_slope_with_log_volume": 0.06, "hydrostatic_bulk_modulus_GPa": 153}, "ground_state": {"method": "r²SCAN+U", "program": "dft", "energy_above_hull_meV_per_atom": 20, "band_gap_eV": 1.27, "magnetic_order": "antiferromagnetic", "kind_of_order_is_decided_in_this_method": false}, "notes_on_the_results": {"notes": ["With 2% less and more volume (steps of 0.02 in ln V), and the shape and atoms relaxed, in the same magnetic order, the pressure changes by +3.15 and −2.96 GPa, which is a bulk modulus of 153 GPa. Each 1% of volume changes a by 0.25%, b by 0.29% and c by 0.35%, and the angles too.", "The r²SCAN+U gap changes by −16 meV when squeezed and by +15 meV when stretched, so dE/d ln V is 0.76 eV and dE/dP is −5.0 meV per GPa.", "The gap stays direct, so the least direct gap has nearly the same slope.", "The integral of the spin density's size, which is 0.80 μB per atom, changes by −0.12% when squeezed and by +0.10% when stretched, so d ln m/d ln V is 0.06.", "A slope of under 1 eV in the volume is within the method's error, so even its sign is unsure."]}, "run_times": {"this_property": ["r²SCAN+U relaxation in a fixed cell, 7 runs (16 atoms, 243 k-points, spin-polarised): from 37 s (1 step) to 98 s (5 steps) on 16 vCPUs, summing to 8.5 min.", "r²SCAN+U single point with band energies, 3 runs (16 atoms, 243 k-points, bands at 70 k-points, spin-polarised): 24 to 44 s each on 16 vCPUs (AMD EPYC), summing to 1.7 min.", "Together these used 2.7 vCPU-hours."]}}